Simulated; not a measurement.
{"formula": "Cs6BaBr8", "space_group": "R-3", "property": "band gap", "method": {"name": "HSE06, without phonons or spin–orbit coupling, but for the values that name the coupling", "program": "dft"}, "notes": ["The change that spin–orbit coupling makes to the gap is from HSE06 made self-consistent with it.", "Coordinates of k are in the reciprocal axes of the conventional cell."], "values": {"band_gap_eV": 5.37, "gap_type": "indirect, but nearly direct", "valence_top_at": "zone-boundary point k = (0, 0, 1.5)", "conduction_bottom_at": "Γ", "least_direct_gap_eV": 5.4, "least_direct_gap_at": "Γ", "band_gap_with_spin_orbit_eV": 5.19, "least_direct_gap_with_spin_orbit_eV": 5.22}, "structure": {"cell": {"a": 10.485, "c": 21.04}, "sites": [["Cs", "18f", 0.0146, 0.4063, 0.9193], ["Ba", "3a", 0, 0, 0], ["Br", "6c", 0, 0, 0.3418], ["Br", "18f", 0.0075, 0.2565, 0.0844]], "relaxed_in": "r²SCAN+rVV10", "starting_structure": "a calculated one from the Alexandria database"}, "ground_state": {"method": "r²SCAN+rVV10", "program": "dft", "energy_above_hull_meV_per_atom": 52, "band_gap_eV": 4.69, "magnetic_order": "none"}, "notes_on_the_results": {"on_the_method": {"known_error": "In our tests on ten ionic halides to which it gave 4 to 6 eV, HSE06 was 1.1 to 2.6 eV narrower than the measured band gap."}}, "run_times": {"this_property": ["HSE06 single point with band energies (15 atoms, 9 k-points, bands at 3 k-points): 24 s on 16 vCPUs (Intel Xeon).", "r²SCAN+SOC single point with band energies (15 atoms, 16 k-points, with a search for the band edges over many further k-points): 24 s on 16 vCPUs (Intel Xeon).", "HSE06+SOC single point with band energies (15 atoms, 9 k-points, bands at 1 k-point): 57 s on 32 vCPUs (Intel Xeon).", "r²SCAN single point, 2 runs (15 atoms): 6 s (3×3×3 k-mesh) and 16 s (4×4×4 k-mesh) on 4 vCPUs.", "r²SCAN single point with band energies, 2 runs (15 atoms, 3×3×3 k-mesh): 12 s (bands at 13 k-points) and 15 s (bands at 28 k-points) on 4 vCPUs.", "Together these used 46 vCPU-minutes."]}}